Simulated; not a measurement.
{"formula": "Cs2AgBiCl6", "space_group": "Fm-3m", "property": "an insulator's quasiparticle gap, as photoemission measures it", "method": {"name": "a repeat of G₀W₀, starting from the crystal as relaxed in r²SCAN+rVV10", "program": "VASP 6.6.1", "settings": {"start": "r²SCAN"}, "as_run": ["G₀W₀ was repeated only on a coarser k-mesh and with the smaller bases, with no estimate of the repeat's own error. The corrections for finer meshes and for the largest basis are our DFT code's in both results, and are unchecked."], "by_quantity": ["band gap, least direct gap: G₀W₀ from r²SCAN"], "the_first_calculation_in_general": "One step of many-body perturbation theory corrects a starting functional's band edges for screened exchange and correlation. Excitons, phonons and spin–orbit coupling, which usually lower absorption edges, are left out. Started from r²SCAN it averaged 0.1 eV above 24 simple solids' measured gaps, and started from HSE06 0.3, scattering by 0.2. From r²SCAN, shallow filled d levels left gaps too narrow, by 1.4 eV in CuCl and 0.5 in ZnO, probably partly because our basis is incomplete. Our DFT code calculates the quasiparticle levels. Our own scripts extrapolate them in plane waves and k-points, interpolate the corrections onto the crystal's denser bands, and for heavy atoms may estimate spin–orbit coupling from its effect in r²SCAN."}, "notes": ["VASP repeated G₀W₀ from r²SCAN on the ground state's structure, with its own PAW files, on 8 k-points. VASP also repeated the runs that extrapolate the basis, up to a cutoff of 165 eV in the screening, on a coarse mesh. The corrections for finer meshes and higher cutoffs are our DFT code's."], "caution": "Some of these results are doubtful; see the notes after them.", "structure": {"cell": {"a": 10.719}, "sites": [["Cs", "8c", 0.25, 0.25, 0.25], ["Ag", "4a", 0, 0, 0], ["Bi", "4b", 0.5, 0.5, 0.5], ["Cl", "24e", 0.2486, 0, 0]], "relaxed_in": "r²SCAN+rVV10", "starting_structure": "a measured one from the Crystallography Open Database"}, "values": {"band_gap_by_G₀W₀_from_r²SCAN_in_eV": 3.44, "least_direct_gap_by_G₀W₀_from_r²SCAN_in_eV": 4.56, "excess_of_the_least_direct_gap_over_the_band_gap_by_G₀W₀_from_r²SCAN_in_eV": 1.11}, "notes_on_the_results": {"notes": ["Band gap by G₀W₀: 3.44 eV with VASP's runs in place of those of our DFT code, against 3.39 from our DFT code alone. The least direct gap is 4.56 eV, against 4.50.", "G₀W₀ was repeated only on a coarser k-mesh and with the smaller bases, with no estimate of the repeat's own error. The corrections for finer meshes and for the largest basis are our DFT code's in both results, and are unchecked."]}, "run_times": {"this_calculation": ["VASP, G₀W₀@r²SCAN quasiparticle energies with their ground state, 3 runs (10 atoms): from 2.4 min (1 k-point, 800 bands, 105 eV screening cutoff) to 14 min (2×2×2 k-mesh, 752 bands, 100 eV screening cutoff) on 16 vCPUs, summing to 19 min.", "VASP, G₀W₀@r²SCAN quasiparticle energies with their ground state (10 atoms, 1 k-point, 1,560 bands, 165 eV screening cutoff): 11 min on 60 vCPUs (AMD EPYC).", "Together these used 16 vCPU-hours."]}}